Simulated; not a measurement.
{"formula": "Sr2CoN2", "space_group": "C2/m", "property": "altermagnetism and spin splitting", "method": {"name": "r²SCAN", "program": "dft", "known_error": "Its classing of a given order agreed with a second analysis for all 137 antiferromagnets in our tests, so it is as sure as the calculated order and structure."}, "notes": ["These values belong to the calculated collinear order, which may well not be the real one, and another order would have others.", "The remaining notes are on the crystal's structure and ground state.", "r²SCAN can choose the wrong magnetic order, or give one to a crystal that really has none."], "caution": "The crystal's structure or ground state is in some doubt; see the notes after the results.", "structure": {"cell": {"a": 11.342, "b": 5.286, "c": 7.177, "beta": 124.22}, "sites": [["Sr", "4i", 0.0531, 0, 0.2865], ["Sr", "4i", 0.3197, 0, 0.9082], ["Co", "4i", 0.3719, 0, 0.3788], ["N", "4i", 0.1941, 0, 0.116], ["N", "4i", 0.4736, 0, 0.6832]], "relaxed_in": "r²SCAN", "starting_structure": "a calculated one from the Alexandria database"}, "values": {"is_altermagnet": false, "largest_spin_moment_within_a_sphere_μB": 1.68}, "ground_state": {"method": "r²SCAN", "program": "dft", "energy_above_hull_meV_per_atom": 50, "magnetic_order": "antiferromagnetic"}, "notes_on_the_results": {"notes": ["In the calculated order, spins are opposed in all of the Co–Co pairs at 2.40 Å. The real crystal's pattern can be another.", "It isn't an altermagnet, since a translation takes one spin's atoms to the other's, which makes the two spins' bands the same at every k-point. None of the orders that were searched is one.", "The remaining notes are on the crystal's structure and ground state.", "The crystal lies 50 meV per atom above another structure of this formula, one built by analogy with a form of Sr₂NiN₂, in space group I4/mmm.", "Without a U, the gap in r²SCAN of a compound with moments on an open d shell can be several times too narrow."]}}